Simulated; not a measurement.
{"formula": "ZrMo2", "space_group": "Fd-3m", "property": "relaxed structure and ground state", "method": {"name": "PBE", "program": "dft", "in_general": "The crystal is relaxed with density functional theory in a plane-wave PAW code, using PBE, a GGA functional, with spin. DFT starts from a learned potential's guess (PET-MAD or PET-OMat) where that lies near the starting structure, and from the starting structure too where the guess goes far. A few collinear magnetic orders are tried wherever a moment survives, and the relaxation keeps the starting symmetry unless such an order lowers it. All this is at 0 K, for perfectly ordered crystals, without zero-point energy, spin–orbit coupling, a Hubbard U or long-range dispersion forces."}, "structure": {"origin_choice": 2, "cell": {"a": 7.613}, "sites": [["Zr", "8a", 0.125, 0.125, 0.125], ["Mo", "16d", 0.5, 0.5, 0.5]], "relaxed_in": "PBE", "starting_structure": "a measured one from the Crystallography Open Database", "before_relaxation": {"space_group": "Fd-3m", "origin_choice": 2, "cell": {"a": 7.587}, "sites": [["Zr", "8a", 0.125, 0.125, 0.125], ["Mo", "16d", 0.5, 0.5, 0.5]]}}, "values": {"volume_Å3_per_atom": 18.38, "density_g_per_cm3": 8.52, "formation_energy_eV_per_atom": -0.137, "band_gap_eV": 0.0, "magnetic_order": "none"}, "measured": ["Measured at an unlisted temperature: a = 7.587 Å (Rapp, Journal of the Less-Common Metals 21, 27, 1970; COD 1522745). The relaxed volume is 1.0% larger."], "notes_on_the_results": {"notes": ["Relaxed ZrMo₂: space group Fd-3m, 6 atoms in the primitive cell, 18.38 Å³ per atom, 8.52 g/cm³", "Neighbours: Zr has 12 Mo at 3.16 Å and 4 Zr at 3.30 Å. Mo has 6 Mo at 2.69 Å and 6 Zr at 3.16 Å [icosahedron].", "Formation energy: −0.137 eV per atom, from hcp Zr (space group P6_3/mmc) and bcc Mo (space group Im-3m).", "Magnetism: no moments. No lower state came from starting with parallel spins.", "Band gap (PBE): none, so it is a metal. The density of states at the Fermi level, averaged over about 0.1 eV, is 0.54 per eV per atom."]}, "run_times": {"this_calculation": ["PBE single point, 5 runs (6 atoms): from 1 s (7×7×7 k-mesh, light settings) to 4 s (7×7×7 k-mesh, spin-polarised, light settings) on 4 vCPUs, summing to 14 s.", "PBE relaxation (6 atoms, 7×7×7 k-mesh, 4 steps): 5 s on 4 vCPUs (AMD EPYC).", "PBE single point with band energies (6 atoms, 432 k-points, bands at 72 k-points): 4 s on 4 vCPUs (AMD EPYC).", "Together these used 92 vCPU-seconds."]}}